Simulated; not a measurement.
{"formula": "AgSbBr4", "space_group": "C2/c", "property": "Bader charges", "method": {"name": "r²SCAN+rVV10, with Bader's analysis of the density", "program": "our DFT code", "known_error": "In our tests on over 100 crystals, our DFT code's and VASP's mean charges of an element differed by 0.01 e in the median, and by about 0.3 e at most, in perchlorates, where our DFT code's match a calculation with all the electrons."}, "notes": ["Sites are numbered by element in the order of the structure's list, and are given only where an element's atoms differ by 0.05 e or more.", "A Bader charge is not an oxidation state: in a salt it's usually smaller, and in an alloy it also counts how the atoms share the space.", "Our own script averages the atoms' charges, and gives any maximum of the density on a bond between two like atoms of a non-metal or metalloid to those atoms.", "The values leave out spin–orbit coupling.", "The remaining notes are on the crystal's structure and ground state.", "r²SCAN+rVV10 puts Cu's and Ag's filled d levels too high, so such a compound's gap is typically 1 to 2 eV too narrow, and can close.", "With spin–orbit coupling a gap in r²SCAN+rVV10 is usually too narrow, so it needn't be nearer the real one than the gap without."], "structure": {"cell": {"a": 8.068, "b": 15.733, "c": 6.992, "beta": 125.28}, "sites": [["Ag", "4e", 0, 0.1716, 0.25], ["Sb", "4e", 0, 0.6687, 0.25], ["Br", "8f", 0.231, 0.3143, 0.2455], ["Br", "8f", 0.2473, 0.4432, 0.7701]], "relaxed_in": "r²SCAN+rVV10", "starting_structure": "a calculated one from the Alexandria database"}, "values": {"mean_charges_e": {"Ag": 0.53, "Sb": 1.4, "Br": -0.48}, "charges_of_unlike_sites_e": {"Br1": -0.52, "Br2": -0.45}, "mean_basin_volumes_Å3": {"Ag": 20.1, "Sb": 21.1, "Br": 34.8}}, "ground_state": {"method": "r²SCAN+rVV10", "program": "our DFT code", "energy_above_hull_meV_per_atom": 15, "magnetic_order": "none"}, "run_times": {"this_property": ["Our DFT code, r²SCAN+rVV10 single point with Bader charges (12 atoms, 120 k-points): 22 s on 16 vCPUs (Intel Xeon)."]}}